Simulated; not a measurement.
{"material": "amorphous Ge₀.₆Al₀.₄O₁.₈ on Si", "family": "amorphous insulators on silicon, germanium and other cubic channels", "design": {"channel": "Si", "host": "Ge", "guest": "Al", "share": 0.4, "nitrogen": 0}, "what": "one cell of amorphous Ge₀.₆Al₀.₄O₁.₈", "formula": "Al16Ge24O72", "method": "Quenched from the melt with the learned potential PET-MAD, which also gave the vibrations, and relaxed with its cell in r²SCAN (our DFT code). The gap with vibrations is from one snapshot, so its difference from the gap at rest is noisy. A gap is at Γ. It passes over one filled level for every 20 anions, and up to as many empty ones that are spread over fewer than ten atoms. The optical permittivity is from r²SCAN in VASP.", "check_against_measurements": {"summary": "This method failed its check, against internal photoemission from one group on 12 channels and photoemission from seven groups on silicon. Between channels, a change in the insulator's conduction edge over the channel's valence edge was 0.68 eV off (root mean square), where 0.5 was allowed and predicting no change gives 0.70. A change of insulator was 0.69 eV off for electrons, against 0.64, and 0.87 for holes, against 0.92. Without silica, both were about twice as far off as predicting no change. Against internal photoemission, the conduction edges of insulators other than silica lay 0.5 eV too low on silicon, on average, and 0.5 eV too high on germanium. Barriers for holes were 0.7 eV too high on average, and Al₂O₃'s and HfO₂'s on silicon 0.9 to 2.3 eV too high. Nine of the alloy channels weren't compared, SiGe among them. The channel's gap, which the barrier for electrons subtracts, is unchecked, as are the density, the permittivity and the bonds.", "properties": {}}, "caveats": ["By our own rule, a cell is partly crystallised if its cations' strongest Bragg peak is over half a perfect crystal's. Glassy ones have 0.15 to 0.4 of it, and some lie between.", "The hybrid's gaps of these glasses can miss those of real films by about 2 eV either way. Silica's is 9.9 eV against a measured 8.9 (Afanas'ev and Stesmans, 2000)."], "quench_ps": 15.0, "partly_crystallised": false, "density_g_cm3": 3.147, "optical_permittivity_zz": 2.445, "gap_ev": {"r2scan": 3.675, "hse06": 4.832, "dielectric_dependent_pbe0": 7.257, "dielectric_dependent_pbe0_with_vibrations": 6.938}, "cations": {"Al": {"anions_around": 4.188, "median_bond_angstrom": 1.771}, "Ge": {"anions_around": 4.042, "median_bond_angstrom": 1.747}}, "largest_force_left_ev_angstrom": 0.058, "structure_from_learned_potential": {"lattice_angstrom": [[12.076, 0.0, 0.0], [0.0, 12.076, 0.0], [0.0, 0.0, 12.076]], "sites_fractional": [["O", 0.9343, 0.8229, 0.9527], ["O", 0.5159, 0.7968, 0.0342], ["O", 0.2825, 0.2458, 0.3563], ["Ge", 0.7224, 0.181, 0.6012], ["O", 0.3299, 0.6026, 0.3973], ["Ge", 0.6736, 0.7524, 0.3344], ["Ge", 0.1557, 0.0327, 0.6276], ["O", 0.439, 0.4046, 0.7177], ["Ge", 0.4781, 0.2719, 0.6687], ["O", 0.3071, 0.7706, 0.7944], ["O", 0.2775, 0.977, 0.6874], ["O", 0.6406, 0.0692, 0.8568], ["O", 0.3293, 0.3334, 0.9322], ["O", 0.5374, 0.0082, 0.1088], ["O", 0.9888, 0.9374, 0.3037], ["Ge", 0.0743, 0.8423, 0.9685], ["Al", 0.2346, 0.5613, 0.499], ["Ge", 0.6436, 0.5395, 0.2122], ["O", 0.2467, 0.5378, 0.8103], ["Ge", 0.1158, 0.5989, 0.0769], ["O", 0.0969, 0.897, 0.1], ["Al", 0.128, 0.7863, 0.4958], ["Al", 0.9772, 0.9912, 0.4344], ["Ge", 0.7763, 0.3205, 0.172], ["O", 0.9619, 0.3729, 0.4578], ["O", 0.3288, 0.8879, 0.0162], ["O", 0.8164, 0.7346, 0.3542], ["O", 0.1486, 0.706, 0.9706], ["Al", 0.1828, 0.2271, 0.2531], ["O", 0.6548, 0.5476, 0.6965], ["O", 0.959, 0.0975, 0.1276], ["O", 0.0057, 0.3329, 0.678], ["Al", 0.7107, 0.9798, 0.4255], ["O", 0.4148, 0.2545, 0.5437], ["O", 0.8471, 0.9286, 0.4789], ["O", 0.0709, 0.1051, 0.7157], ["Ge", 0.8355, 0.0955, 0.0549], ["O", 0.6769, 0.0981, 0.4977], ["Al", 0.5222, 0.5391, 0.7477], ["O", 0.7128, 0.7479, 0.9529], ["O", 0.7528, 0.6154, 0.1471], ["Al", 0.1118, 0.2403, 0.6771], ["O", 0.9929, 0.7486, 0.5183], ["O", 0.556, 0.5992, 0.1074], ["O", 0.0958, 0.9426, 0.5274], ["Ge", 0.779, 0.6125, 0.6738], ["Ge", 0.9035, 0.3819, 0.593], ["Al", 0.4586, 0.5375, 0.015], ["Al", 0.2611, 0.6612, 0.8801], ["O", 0.2306, 0.2951, 0.7491], ["O", 0.7902, 0.8981, 0.7876], ["O", 0.4343, 0.1864, 0.7839], ["Ge", 0.277, 0.3846, 0.0564], ["O", 0.632, 0.8563, 0.4228], ["Ge", 0.6596, 0.9631, 0.1702], ["Ge", 0.5179, 0.0593, 0.7847], ["O", 0.6129, 0.6194, 0.3305], ["O", 0.1401, 0.9003, 0.8585], ["O", 0.6558, 0.3973, 0.2205], ["O", 0.3518, 0.6464, 0.9974], ["O", 0.8486, 0.4109, 0.0911], ["O", 0.7631, 0.7216, 0.5787], ["O", 0.7619, 0.9707, 0.0677], ["O", 0.4217, 0.6106, 0.6713], ["Ge", 0.2645, 0.688, 0.303], ["Al", 0.3024, 0.2159, 0.8598], ["O", 0.248, 0.4494, 0.5885], ["O", 0.8268, 0.2587, 0.2948], ["O", 0.223, 0.2778, 0.1288], ["O", 0.5143, 0.5345, 0.8874], ["O", 0.5128, 0.0242, 0.6487], ["Ge", 0.313, 0.1766, 0.4731], ["O", 0.2617, 0.0883, 0.8941], ["Al", 0.6461, 0.7178, 0.0724], ["O", 0.1904, 0.7918, 0.3685], ["Ge", 0.3773, 0.7645, 0.0797], ["O", 0.1492, 0.0882, 0.2475], ["O", 0.3918, 0.4526, 0.1076], ["Ge", 0.2869, 0.4344, 0.7232], ["O", 0.8738, 0.5187, 0.6158], ["O", 0.1672, 0.4776, 0.0208], ["O", 0.7915, 0.2987, 0.5578], ["O", 0.8665, 0.097, 0.913], ["Ge", 0.8226, 0.7824, 0.8716], ["O", 0.1833, 0.6213, 0.2009], ["O", 0.37, 0.7522, 0.2204], ["Al", 0.2773, 0.9505, 0.8548], ["O", 0.9285, 0.5124, 0.2773], ["Ge", 0.8591, 0.7767, 0.4861], ["O", 0.0651, 0.313, 0.2982], ["O", 0.8514, 0.669, 0.7866], ["O", 0.6167, 0.2455, 0.6806], ["O", 0.4416, 0.9656, 0.8646], ["O", 0.7099, 0.022, 0.2875], ["Ge", 0.3439, 0.7287, 0.657], ["Al", 0.4716, 0.9361, 0.0053], ["Ge", 0.9488, 0.253, 0.3676], ["Al", 0.883, 0.5411, 0.1473], ["O", 0.348, 0.0385, 0.4753], ["Al", 0.3963, 0.9644, 0.5877], ["O", 0.1157, 0.547, 0.4259], ["O", 0.1899, 0.1689, 0.5623], ["O", 0.7444, 0.2029, 0.0923], ["O", 0.4084, 0.8246, 0.5767], ["O", 0.9766, 0.6162, 0.0706], ["Ge", 0.7795, 0.039, 0.8146], ["Al", 0.031, 0.4624, 0.3564], ["O", 0.8076, 0.1091, 0.6924], ["O", 0.2172, 0.6952, 0.5813], ["Ge", 0.0513, 0.0012, 0.1915], ["O", 0.967, 0.1347, 0.4441], ["O", 0.6563, 0.8111, 0.1948]]}, "structure_after_r2scan": {"lattice_angstrom": [[12.124, 0.314, -0.215], [0.314, 11.778, -0.134], [-0.215, -0.134, 12.307]], "sites_fractional": [["O", 0.9289, 0.827, 0.9638], ["O", 0.5085, 0.7953, 0.0443], ["O", 0.2971, 0.235, 0.355], ["Ge", 0.7315, 0.1858, 0.6098], ["O", 0.3237, 0.5977, 0.3814], ["Ge", 0.6702, 0.7609, 0.3371], ["Ge", 0.1613, 0.0342, 0.6148], ["O", 0.447, 0.3997, 0.7214], ["Ge", 0.4864, 0.262, 0.6713], ["O", 0.2923, 0.7742, 0.7987], ["O", 0.2783, 0.9606, 0.6711], ["O", 0.6433, 0.077, 0.8545], ["O", 0.333, 0.311, 0.9445], ["O", 0.5361, 0.0156, 0.1016], ["O", 0.9813, 0.9461, 0.3019], ["Ge", 0.0683, 0.8473, 0.9737], ["Al", 0.2402, 0.5612, 0.4873], ["Ge", 0.6435, 0.5422, 0.2155], ["O", 0.2342, 0.5359, 0.803], ["Ge", 0.1076, 0.5927, 0.0681], ["O", 0.0987, 0.8923, 0.107], ["Al", 0.1214, 0.7841, 0.4903], ["Al", 0.9711, 0.9953, 0.4333], ["Ge", 0.7757, 0.3167, 0.1704], ["O", 0.9427, 0.3896, 0.448], ["O", 0.3244, 0.8918, 0.0055], ["O", 0.8097, 0.7284, 0.3702], ["O", 0.1419, 0.7041, 0.9703], ["Al", 0.1884, 0.2269, 0.2592], ["O", 0.6462, 0.5679, 0.6998], ["O", 0.9597, 0.0984, 0.1232], ["O", 0.0285, 0.3559, 0.6567], ["Al", 0.7039, 0.9933, 0.4249], ["O", 0.4256, 0.2446, 0.5455], ["O", 0.8433, 0.9366, 0.4753], ["O", 0.0828, 0.1189, 0.7008], ["Ge", 0.8329, 0.0898, 0.0558], ["O", 0.6765, 0.114, 0.5015], ["Al", 0.526, 0.5326, 0.758], ["O", 0.7077, 0.753, 0.9642], ["O", 0.7493, 0.6154, 0.1512], ["Al", 0.1299, 0.2511, 0.6631], ["O", 0.9906, 0.7512, 0.5238], ["O", 0.554, 0.5981, 0.109], ["O", 0.0923, 0.9432, 0.5205], ["Ge", 0.7716, 0.6249, 0.6813], ["Ge", 0.9082, 0.3936, 0.5879], ["Al", 0.4612, 0.5299, 0.0156], ["Al", 0.2515, 0.6572, 0.8796], ["O", 0.2466, 0.302, 0.7389], ["O", 0.7826, 0.8909, 0.7953], ["O", 0.4412, 0.1792, 0.7808], ["Ge", 0.2815, 0.3774, 0.0593], ["O", 0.6262, 0.8702, 0.4229], ["Ge", 0.6575, 0.972, 0.171], ["Ge", 0.5219, 0.044, 0.7872], ["O", 0.6083, 0.6285, 0.3287], ["O", 0.1271, 0.9078, 0.8678], ["O", 0.6597, 0.3972, 0.2263], ["O", 0.352, 0.6444, 0.9898], ["O", 0.842, 0.4038, 0.0887], ["O", 0.7633, 0.7432, 0.5952], ["O", 0.7643, 0.9658, 0.0784], ["O", 0.4056, 0.5985, 0.6941], ["Ge", 0.2517, 0.6874, 0.2914], ["Al", 0.3082, 0.2119, 0.8478], ["O", 0.2653, 0.4499, 0.5754], ["O", 0.8378, 0.2507, 0.2856], ["O", 0.22, 0.2896, 0.1427], ["O", 0.5224, 0.5213, 0.8946], ["O", 0.5189, 0.0132, 0.6513], ["Ge", 0.3279, 0.1659, 0.4711], ["O", 0.2702, 0.0804, 0.871], ["Al", 0.6433, 0.7176, 0.0785], ["O", 0.1768, 0.7905, 0.364], ["Ge", 0.3701, 0.7652, 0.0748], ["O", 0.1492, 0.0877, 0.25], ["O", 0.3955, 0.4492, 0.1055], ["Ge", 0.2989, 0.4461, 0.7109], ["O", 0.8629, 0.5311, 0.6129], ["O", 0.1754, 0.4763, 0.0091], ["O", 0.8039, 0.3001, 0.5727], ["O", 0.8646, 0.0904, 0.9184], ["Ge", 0.8166, 0.78, 0.8861], ["O", 0.1667, 0.6165, 0.1961], ["O", 0.3469, 0.7569, 0.21], ["Al", 0.2689, 0.9348, 0.8559], ["O", 0.9372, 0.5165, 0.2637], ["Ge", 0.8541, 0.7822, 0.4975], ["O", 0.0723, 0.314, 0.3143], ["O", 0.8446, 0.6616, 0.8016], ["O", 0.6271, 0.2563, 0.6861], ["O", 0.4552, 0.9486, 0.8631], ["O", 0.6973, 0.0355, 0.2902], ["Ge", 0.3382, 0.7284, 0.665], ["Al", 0.4679, 0.9367, 0.0043], ["Ge", 0.9528, 0.2577, 0.3696], ["Al", 0.881, 0.5371, 0.1385], ["O", 0.3636, 0.0226, 0.4726], ["Al", 0.4057, 0.9493, 0.588], ["O", 0.112, 0.5531, 0.4295], ["O", 0.2036, 0.1674, 0.5526], ["O", 0.7361, 0.1992, 0.0919], ["O", 0.4273, 0.8048, 0.5965], ["O", 0.9677, 0.6023, 0.0535], ["Ge", 0.7792, 0.037, 0.816], ["Al", 0.0292, 0.4681, 0.3572], ["O", 0.8132, 0.0981, 0.6956], ["O", 0.2224, 0.6988, 0.5741], ["Ge", 0.0499, 0.0021, 0.1963], ["O", 0.97, 0.1422, 0.4515], ["O", 0.6553, 0.8171, 0.1992]]}, "run_times": ["r²SCAN and HSE06 on the channel's crystal in our DFT code (8 atoms): 26 s on 16 vCPUs (Intel Xeon).", "melt, quench and vibrations of the glass with PET-MAD, 6 runs (112 atoms): 2,410 to 2,509 s each on 4 vCPUs (AMD EPYC).", "r²SCAN relaxation of the glass in our DFT code, 6 runs (112 atoms): 117 to 485 s each on 16 vCPUs (AMD EPYC, Intel Xeon).", "levels of the glass in our DFT code, once with HSE06 and twice with dielectric-dependent PBE0, 6 runs (112 atoms): 287 to 1,444 s each on 16 vCPUs (AMD EPYC, Intel Xeon).", "melt and quench of the insulator on the channel with PET-MAD, 10 runs (230 atoms): 515 to 1,377 s each on 16 vCPUs (AMD EPYC, Intel Xeon).", "r²SCAN relaxation of the stack in our DFT code, 10 runs (230 atoms): 91 to 261 s each on 16 vCPUs (AMD EPYC, Intel Xeon)."]}